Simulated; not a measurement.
{"material": "amorphous ZrSiO₄", "defect": "interstitial Ag", "method": "These results are calculated by density functional theory, in the hybrid HSE06 unless a key names another functional. The film is modelled by 6 periodic cells, with no surface, which were chosen from 8 for a low energy, a wide gap and few dangling bonds. First the learned potential PET-MAD-S 1.6 quenched them from the melt at about 70 K/ps, with springs to keep hot anions from pairing. r²SCAN then aged each by keeping whichever of over 100 local disturbances lowered it, and r²SCAN+rVV10 relaxed it to zero stress. Plain r²SCAN then relaxed its atoms once more. Each site is a random hollow of a cell. The film only relaxes about the defect, and isn't melted or annealed with it, so an impurity that was there during growth may be bonded otherwise. The search can move the defect by a bond or more, and to another place at each charge. Our plane-wave PAW DFT code relaxed each charge at fixed volume and spin, first in r²SCAN (500 eV) from distorted starts and from the neighbouring charges' structures, and then in HSE06 (450 eV) from the best of those, and at some sites also from the bond that two holes make in the cell with nothing added, at Γ. Spin–orbit coupling and zero-point motion are left out. Charged cells have Kumagai and Oba's correction, and vertical levels that of Gake et al., both in our own code, with the film's dielectric constants from perturbation theory in r²SCAN, at Γ in one to three of its cells. A carrier that is trapped away from the defect gets a point charge of its own, even in a neutral cell. Where such a neutral has one pair and no spin, the defect's point charge is shifted by the dipole of the ions' moves. With a distant carrier the correction is rough, and can be off by more than the error stated below.", "known_error": "In our tests, mostly on vacancies, H and main-group guests in oxides and nitrides, a site's thermodynamic level in HSE06 moved by 0.05 eV in VASP at the same structures (root mean square), by 0.2 in a cell four times as large, and by 0.2 with 60% more starts, which moved a mean of six sites by 0.1. Most hardly moved, and a few by 1 eV or more. Those starts moved HSE06's vertical levels by 0.4 eV, and formation energies in both HSE06 and r²SCAN by 0.2, apart from two sites in Si₃N₄. Where we compared them, HSE06's gaps of such cells lay from about 1.5 eV under measured ones (SiO₂ and AlN) to about 1 over (Nb₂O₅), so whether a level near an edge is in a real film's gap isn't settled.", "check_against_measurements": "In HSE06, eleven vertical levels in amorphous oxides were 0.9 eV from measured absorption, photoemission and detrapping energies (root mean square), which misses our bar of 0.6, though an absorption also has the attraction that these leave out. The error in a change was 1.2 eV, against 2.1 for predicting none. HSE06's thermodynamic levels in two silicate glasses failed against redox potentials in melts: under 80% of pairs were in order, and changes were worse than predicting none. A melt compensates each charge and these cells don't, and the errors follow the defect's charge, by about 1 eV for each unit.", "definitions": "A level is the Fermi level at which two relaxed charges are equal in energy, whatever barrier lies between them. A vertical level keeps the atoms of its first charge, and has no attraction between electron and hole. Each method's edges are its own highest filled and lowest empty levels of the same cell with nothing added. They can be tail states, and they and the film's own traps can lie on the miscoordinated atoms that a fast quench leaves. U is the level at which a charge gains an electron less that at which it loses one. It is given only at sites where every carrier is on or beside the defect, and the spin on the Ag changes in both steps with no bond between anions made or broken, so its mean needn't be the difference of the mean levels. A carrier counts as spread if under about half of it lies in a sphere of 15 atoms' volume. So small a cell can't hold a shallow, hydrogen-like state. A state with no unpaired electron is spin-restricted. Each method has its own state of each charge, which is the lowest that it found before any correction, except that one with a spread carrier has to be 0.7 eV lower to count, and one with a carrier trapped elsewhere 0.5 eV. Charges that weren't tried can be lower, as the film itself can trap further carriers. A bond is any contact within 0.45 Å of the covalent radii's sum that no third atom bridges at over 80°. But two cations, or two anions, that have two N or O neighbours in common count as bonded only if they share a filled orbital near the gap. Formation energies have the Fermi level at the method's own valence edge, and exchange atoms with fcc Ag. They leave out what the glass itself gained, where undoing the defect shows a gain. If the Ag held all the change, its formal valence would be the charge. An atom's spin or share is that in its Voronoi cell. Where a state lists contacts between the film's cations, two that have an N or O neighbour in common appear only if they share a filled orbital near the gap. A real bond can be missing from that list.", "charges_tried": ["+3", "+2", "+1", "0", "−1"], "site": "5 of 6", "place_angstrom": [3.0, 0.38, 10.11], "the_host_cells_atoms_by_number_of_bonds_in_r2scan": {"O": {"2": 34, "3": 36, "4": 2}, "Si": {"4": 16, "5": 2}, "Zr": {"5": 5, "6": 8, "7": 3, "8": 2}}, "structure_before_relaxing_made_from_the_r2scan_host": {"lattice_angstrom": [[11.803, -0.205, 0.02], [-0.202, 11.29, 0.054], [0.018, 0.055, 11.088]], "positions_angstrom": {"O1": [4.84, 5.66, 4.87], "O2": [3.04, 10.7, 7.77], "O3": [6.92, 8.67, 2.44], "O4": [7.75, 3.06, 1.81], "O5": [8.9, 2.7, 4.24], "O6": [6.62, 10.91, 5.34], "O7": [11.42, 4.5, 10.16], "O8": [1.6, 6.0, 0.35], "O9": [10.36, 0.57, 4.8], "O10": [9.71, 6.46, 0.41], "O11": [6.8, 9.79, 11.01], "O12": [1.65, 3.48, 7.23], "O13": [2.8, 0.0, 2.19], "O14": [5.56, 0.78, 7.35], "O15": [2.53, 6.04, 6.78], "O16": [4.6, 2.65, 2.06], "O17": [0.1, 8.46, 0.09], "O18": [9.66, 9.51, 0.78], "O19": [3.45, 1.85, 8.62], "O20": [-0.08, 5.3, 6.83], "O21": [6.94, 4.26, 6.98], "O22": [9.38, 7.53, 2.69], "O23": [0.31, 4.27, 1.89], "O24": [11.56, 6.36, 2.24], "O25": [3.39, 4.48, 8.83], "O26": [10.3, 9.24, 7.21], "O27": [2.0, 6.81, 2.85], "O28": [7.68, 6.57, 7.93], "O29": [9.44, 4.84, 2.73], "O30": [5.14, 10.77, 2.9], "O31": [6.4, 9.01, 8.49], "O32": [1.45, 2.07, 1.13], "O33": [4.17, 3.37, 6.58], "O34": [1.29, 8.64, 7.42], "O35": [7.67, 7.07, 4.68], "O36": [1.55, 6.72, 8.95], "O37": [10.91, 10.2, 9.64], "O38": [3.96, 11.21, 5.28], "O39": [0.97, 7.35, 5.25], "O40": [2.26, 9.11, 3.93], "O41": [5.67, 1.91, 4.82], "O42": [4.54, 7.78, 3.48], "O43": [0.74, 11.01, 5.52], "O44": [7.66, 1.37, 10.82], "O45": [4.85, 11.05, 9.63], "O46": [0.52, 0.98, 3.12], "O47": [11.47, 2.11, 9.38], "O48": [3.8, 9.2, 0.56], "O49": [2.64, 4.49, 2.29], "O50": [7.05, 4.51, 3.92], "O51": [8.62, 11.03, 8.54], "O52": [10.36, 7.45, 4.99], "O53": [7.32, 6.33, 1.58], "O54": [0.27, 10.95, 0.82], "O55": [6.78, 4.69, 9.61], "O56": [3.39, 8.17, 6.28], "O57": [9.96, 2.01, 0.9], "O58": [9.12, 4.36, 8.5], "O59": [11.32, 9.68, 3.53], "O60": [10.05, 2.44, 6.69], "O61": [8.86, 8.61, 9.33], "O62": [8.16, 0.5, 2.21], "O63": [6.96, 7.34, 10.33], "O64": [5.2, 5.21, 2.16], "O65": [3.73, 7.69, 8.8], "O66": [4.67, 6.9, 11.0], "O67": [8.72, 9.48, 4.32], "O68": [11.48, 2.94, 4.62], "O69": [10.67, 6.86, 8.58], "O70": [4.23, 4.42, 11.19], "O71": [2.75, 2.14, 4.15], "O72": [1.81, 4.79, 4.79], "Si73": [9.73, 9.84, 8.59], "Si74": [7.65, 4.94, 8.26], "Si75": [3.2, 3.25, 7.83], "Si76": [4.25, 0.46, 8.34], "Si77": [2.5, 7.51, 7.68], "Si78": [9.95, 6.15, 1.97], "Si79": [5.6, 0.52, 5.74], "Si80": [1.34, 0.57, 1.73], "Si81": [8.29, 3.77, 3.19], "Si82": [4.1, 4.13, 1.69], "Si83": [11.12, 9.65, 0.08], "Si84": [11.67, -0.24, 4.31], "Si85": [10.16, 2.16, 5.12], "Si86": [7.5, 7.87, 8.85], "Si87": [8.97, 7.92, 4.28], "Si88": [8.39, 1.69, 1.14], "Si89": [1.3, 5.62, 1.9], "Si90": [1.41, 4.88, 6.36], "Zr91": [2.38, 10.02, 6.02], "Zr92": [6.99, 11.2, 9.65], "Zr93": [3.08, 6.81, 4.72], "Zr94": [0.36, 8.09, 3.58], "Zr95": [11.3, 7.53, 6.87], "Zr96": [6.24, 6.6, 3.38], "Zr97": [5.0, 8.76, 10.14], "Zr98": [8.11, 8.26, 0.83], "Zr99": [10.86, 3.55, 8.13], "Zr100": [7.22, 10.44, 3.47], "Zr101": [1.23, 3.14, 3.44], "Zr102": [3.76, 9.4, 2.48], "Zr103": [5.73, 3.96, 5.52], "Zr104": [11.62, 2.78, 11.2], "Zr105": [4.21, 1.22, 3.32], "Zr106": [3.13, 5.95, 10.06], "Zr107": [11.59, 6.54, 10.23], "Zr108": [6.14, 5.48, 0.19], "Ag109": [3.0, 0.38, 10.11]}}, "gap_in_hse06_ev": 5.63, "gap_in_r2scan_ev": 4.43, "levels": [{"charges": "+3/+2", "above_valence_edge_in_hse06_ev": 0.46, "below_conduction_edge_in_hse06_ev": 5.17, "above_valence_edge_in_r2scan_ev": -0.3}, {"charges": "+2/+1", "above_valence_edge_in_hse06_ev": 0.63, "below_conduction_edge_in_hse06_ev": 5.0, "above_valence_edge_in_r2scan_ev": 0.12}, {"charges": "+1/0", "above_valence_edge_in_hse06_ev": 4.92, "below_conduction_edge_in_hse06_ev": 0.71, "above_valence_edge_in_r2scan_ev": 4.03}, {"charges": "0/−1", "above_valence_edge_in_hse06_ev": 4.79, "below_conduction_edge_in_hse06_ev": 0.84, "above_valence_edge_in_r2scan_ev": 3.92}, {"charges": "+1/−1", "above_valence_edge_in_hse06_ev": 4.86, "below_conduction_edge_in_hse06_ev": 0.77, "above_valence_edge_in_r2scan_ev": 3.98}], "vertical_levels": [{"from_charge": "+3", "to_charge": "+2", "above_valence_edge_in_hse06_ev": 2.17, "below_conduction_edge_in_hse06_ev": 3.46}, {"from_charge": "+2", "to_charge": "+1", "above_valence_edge_in_hse06_ev": 1.97, "below_conduction_edge_in_hse06_ev": 3.66}, {"from_charge": "+1", "to_charge": "+2", "above_valence_edge_in_hse06_ev": -0.47, "below_conduction_edge_in_hse06_ev": 6.09, "notes_on_hse06": ["Here it lies within the valence band."]}, {"from_charge": "0", "to_charge": "+1", "above_valence_edge_in_hse06_ev": 3.16, "below_conduction_edge_in_hse06_ev": 2.47}, {"from_charge": "0", "to_charge": "−1", "above_valence_edge_in_hse06_ev": 5.69, "below_conduction_edge_in_hse06_ev": -0.06, "notes_on_hse06": ["Here it lies within the conduction band."]}, {"from_charge": "−1", "to_charge": "0", "above_valence_edge_in_hse06_ev": 3.8, "below_conduction_edge_in_hse06_ev": 1.83}], "u_by_charge_in_hse06_ev": {"+2": 0.17, "+1": 4.29, "0": -0.13}, "gained_by_the_glass_itself_in_hse06_ev": 0.02, "states_in_hse06": [{"charge": "+3", "unpaired_electrons": 0, "carriers": "on or beside the defect", "lowest_of_the_charges_tried_at_fermi_levels": "below 0.46 eV", "formation_energy_in_r2scan_ev": -1.78, "correction_included_in_hse06_ev": 2.18, "bonds_of_the_added_Ag": "O at 1.96, O at 1.97, O at 2.00, O at 2.09 Å", "other_minima": [{"uncorrected_energy_over_this_in_hse06_ev": -0.14, "unpaired_electrons": 0, "carriers": "some trapped elsewhere in the film"}, {"uncorrected_energy_over_this_in_hse06_ev": 0.15, "unpaired_electrons": 2, "carriers": "some trapped elsewhere in the film"}], "unpaired_electrons_tried_in_either_method": [0, 2], "starts": {"HSE06": 3, "r²SCAN": 26}, "largest_force_ev_per_angstrom": 0.038, "relaxed_positions_of_atoms_that_moved_over_0.15_angstrom": {"O4": [7.97, 3.01, 2.27], "O5": [9.11, 2.99, 4.74], "O7": [11.23, 4.53, 10.43], "O10": [9.71, 6.72, 0.72], "O11": [6.61, 9.69, 11.03], "O14": [5.37, 0.87, 7.3], "O15": [2.3, 6.07, 6.7], "O16": [4.61, 2.61, 1.88], "O17": [-0.07, 8.66, -0.36], "O19": [3.3, 1.89, 8.61], "O20": [-0.19, 5.22, 6.65], "O21": [6.7, 4.05, 7.09], "O22": [9.88, 7.45, 3.33], "O24": [11.71, 6.41, 2.05], "O26": [10.13, 10.62, 7.25], "O28": [7.59, 6.35, 7.92], "O29": [9.56, 4.91, 2.93], "O31": [6.2, 8.62, 8.57], "O33": [4.02, 3.33, 6.47], "O34": [1.08, 8.58, 7.34], "O37": [10.53, 10.58, 9.65], "O39": [0.57, 7.26, 5.08], "O44": [7.54, 1.54, 11.28], "O45": [4.71, 11.16, 9.66], "O47": [11.56, 2.33, 9.41], "O48": [3.73, 9.01, 0.61], "O50": [7.12, 4.59, 4.12], "O51": [8.09, 11.15, 8.87], "O52": [9.82, 7.71, 5.98], "O55": [6.79, 4.54, 9.73], "O56": [3.23, 8.15, 6.27], "O57": [10.02, 1.93, 1.02], "O58": [8.95, 4.08, 8.39], "O60": [10.51, 2.31, 6.98], "O61": [8.87, 8.59, 8.64], "O62": [8.31, 0.43, 2.46], "O63": [7.47, 7.19, 10.35], "O65": [3.48, 7.78, 8.78], "O66": [4.9, 6.96, 10.64], "O67": [8.75, 9.52, 4.46], "O68": [11.73, 2.94, 4.81], "O69": [10.66, 6.29, 8.68], "O71": [2.86, 2.15, 4.04], "Si73": [9.28, 10.13, 8.54], "Si74": [7.48, 4.76, 8.3], "Si77": [2.33, 7.51, 7.64], "Si78": [10.06, 6.24, 2.21], "Si81": [8.45, 3.88, 3.54], "Si83": [10.96, 9.81, 0.02], "Si85": [10.4, 2.21, 5.33], "Si86": [7.49, 7.69, 8.78], "Si87": [8.96, 7.97, 4.66], "Si88": [8.47, 1.69, 1.49], "Si90": [1.34, 4.78, 6.24], "Zr92": [6.7, 11.43, 10.18], "Zr94": [0.44, 8.16, 3.44], "Zr95": [11.34, 7.1, 6.92], "Zr97": [4.73, 8.91, 9.95], "Zr99": [10.83, 4.06, 8.41], "Zr100": [7.22, 10.4, 3.63], "Zr104": [11.61, 2.82, 11.41], "Zr105": [4.29, 1.21, 3.18], "Zr107": [11.62, 6.58, 10.41], "Ag109": [-0.77, 1.05, 8.21]}}, {"charge": "+2", "unpaired_electrons": 1, "carriers": "on or beside the defect", "lowest_of_the_charges_tried_at_fermi_levels": "above 0.46 eV and below 0.63 eV", "formation_energy_in_r2scan_ev": -2.07, "correction_included_in_hse06_ev": 1.24, "bonds_of_the_added_Ag": "O at 2.08, O at 2.24, O at 2.33 Å", "atoms_with_most_spin": [{"atom": "Ag109", "spin": 0.48}, {"atom": "O47", "spin": 0.26, "from_the_added_atom_angstrom": 2.1, "bonds": "Ag at 2.08, Zr at 2.09, Zr at 2.16 Å"}, {"atom": "O60", "spin": 0.15, "from_the_added_atom_angstrom": 2.2, "bonds": "Si at 1.64, Zr at 2.13, Ag at 2.24 Å"}], "unpaired_electrons_tried_in_either_method": [1], "starts": {"HSE06": 1, "r²SCAN": 22}, "largest_force_ev_per_angstrom": 0.038, "relaxed_positions_of_atoms_that_moved_over_0.15_angstrom": {"O4": [7.91, 2.98, 1.98], "O5": [8.91, 2.83, 4.52], "O10": [9.83, 6.36, 0.46], "O17": [0.05, 8.51, -0.16], "O20": [-0.08, 5.31, 6.67], "O21": [6.81, 4.17, 7.01], "O31": [6.32, 8.75, 8.62], "O37": [10.83, 10.35, 9.58], "O43": [0.65, 11.23, 5.8], "O44": [7.71, 1.32, 10.97], "O47": [11.6, 2.17, 9.23], "O58": [9.02, 4.2, 8.38], "O59": [11.38, 9.68, 3.8], "O60": [10.44, 2.35, 6.82], "O62": [8.3, 0.43, 2.31], "O63": [7.33, 7.12, 10.43], "O65": [3.56, 7.81, 8.81], "O66": [4.85, 6.95, 10.72], "O69": [10.67, 6.53, 8.51], "Si74": [7.54, 4.83, 8.27], "Si86": [7.52, 7.72, 8.92], "Si88": [8.48, 1.63, 1.26], "Zr92": [7.01, 11.18, 9.8], "Zr97": [4.8, 8.91, 10.04], "Zr99": [10.89, 3.92, 8.19], "Ag109": [0.06, 1.05, 7.64]}}, {"charge": "+1", "unpaired_electrons": 0, "carriers": "on or beside the defect", "lowest_of_the_charges_tried_at_fermi_levels": "above 0.63 eV and below 4.86 eV", "formation_energy_in_r2scan_ev": -1.95, "correction_included_in_hse06_ev": 0.45, "bonds_of_the_added_Ag": "O at 2.30, O at 2.42 Å", "unpaired_electrons_tried_in_either_method": [0, 2], "starts": {"HSE06": 2, "r²SCAN": 18}, "largest_force_ev_per_angstrom": 0.037, "relaxed_positions_of_atoms_that_moved_over_0.15_angstrom": {"O31": [6.3, 8.74, 8.59], "O60": [10.23, 2.4, 6.75], "O63": [7.32, 7.12, 10.42], "O65": [3.59, 7.8, 8.81], "O66": [4.85, 6.95, 10.75], "Si86": [7.5, 7.72, 8.9], "Zr97": [4.81, 8.9, 10.05], "Ag109": [0.32, 0.73, 7.75]}}, {"charge": "0", "unpaired_electrons": 1, "carriers": "on or beside the defect", "formation_energy_in_r2scan_ev": 2.08, "bonds_of_the_added_Ag": "O at 2.53, O at 2.55, Zr at 3.02 Å", "atoms_with_most_spin": [{"atom": "Zr97", "spin": 0.38, "from_the_added_atom_angstrom": 3.0, "bonds": "O at 2.00, O at 2.12, O at 2.12, O at 2.13, O at 2.32, O at 2.41, Ag at 3.02 Å"}, {"atom": "Ag109", "spin": 0.28}], "unpaired_electrons_tried_in_either_method": [1], "starts": {"HSE06": 1, "r²SCAN": 17}, "largest_force_ev_per_angstrom": 0.026, "relaxed_positions_of_atoms_that_moved_over_0.15_angstrom": {"O14": [5.51, 0.9, 7.22], "O17": [0.1, 8.52, -0.05], "O31": [6.33, 8.88, 8.63], "O45": [4.96, 11.19, 9.56], "O48": [3.75, 9.06, 0.7], "O63": [7.31, 7.17, 10.41], "O66": [4.81, 6.94, 10.77], "Zr92": [7.05, 11.12, 9.77], "Zr97": [4.74, 8.93, 10.04], "Ag109": [2.09, -1.41, 9.72]}}, {"charge": "−1", "unpaired_electrons": 0, "carriers": "on or beside the defect", "lowest_of_the_charges_tried_at_fermi_levels": "above 4.86 eV", "formation_energy_in_r2scan_ev": 6.01, "correction_included_in_hse06_ev": -0.11, "bonds_of_the_added_Ag": "Zr at 2.83 Å", "unpaired_electrons_tried_in_either_method": [0], "starts": {"HSE06": 1, "r²SCAN": 15}, "largest_force_ev_per_angstrom": 0.03, "relaxed_positions_of_atoms_that_moved_over_0.15_angstrom": {"O2": [3.22, 10.75, 7.58], "O10": [9.81, 6.33, 0.46], "O11": [6.78, 9.69, 11.13], "O14": [5.48, 0.97, 7.17], "O30": [5.26, 10.9, 2.82], "O31": [6.3, 8.92, 8.67], "O38": [3.96, 11.17, 5.07], "O42": [4.57, 7.8, 3.66], "O45": [5.07, 11.24, 9.51], "O48": [3.96, 8.94, 0.86], "O61": [8.82, 8.68, 9.19], "O62": [8.31, 0.5, 2.29], "O63": [7.33, 7.17, 10.42], "O66": [4.81, 6.94, 10.72], "Zr92": [7.11, 11.07, 9.78], "Zr97": [4.66, 9.0, 10.07], "Zr102": [3.89, 9.43, 2.65], "Zr105": [4.24, 1.28, 3.16], "Ag109": [2.31, -1.08, 9.96]}}]}